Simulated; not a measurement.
{"material": "5 layers of BN, stacked as Ab Ba Ab Ba Ab", "series": ["5 layers of BN: the stacking changes"], "method": "Plane-wave PAW DFT in VASP, with static nuclei and a dipole correction, for a free-standing stack. It's relaxed in r²SCAN+rVV10 at 550 eV and 15×15 k-points, and again in each of rev-vdW-DF2, optB86b-vdW and LDA, on that method's own lattice. The lattice is the lone layer's. HSE06-D3(BJ) gives single points on the r²SCAN+rVV10 structures, at 450 eV and 12×12 k-points. Levels are generalised Kohn–Sham ones, on the mesh and the lines of symmetry, or for HSE06 on its mesh and at the main method's edges and valleys. Spin–orbit coupling is left out unless it's named, and starts with spin were tried in r²SCAN+rVV10. Each layer's type of structure is assumed, and it may never have been made in that form. The stacking is chosen, and keeps its threefold symmetry. It needn't be the lowest. The FFT grids are set by hand, so that compared runs share them, and VASP warns wherever one is under its accurate size.", "definitions": "A stacking's letters are its planes' sites from the bottom, with capitals for the anions and a space between layers. Two layers are parallel if the sites run the same way from the first plane of each to its second. The binding energy is against the layers alone on the same lattice, per area of one interface, and a spacing is between the facing planes of atoms. The potential's step is the electrostatic potential in the vacuum above less that below, and so is positive where the dipole points up. An electron's vacuum level is that much higher below than above. The polarisation is the dipole per area, which is ε₀ times the step. The moved electrons are those that cross the middle of a gap as the layers are put together.", "known_errors": ["Against measurements, r²SCAN+rVV10's mean absolute error, as a share of their mean, is 16% for the steps of BN's and four dichalcogenides' parallel stacks of 2 to 6 layers (chiefly Wang et al., arXiv:2108.07659, and Cao et al., arXiv:2407.20303; 14 values, mostly too low; 18% in changes between like cases, with 13 of 16 the right way; mark met); 0.3% for hexagonal layers' lattice constants, against their bulk crystals' (11 values, mostly too high; 2.2% in changes between like cases, with 53 of 53 the right way; mark met); 1.6% for the distances between layers' middles, against their bulk crystals' (13 values, mostly too high; 3.4% in changes between like cases, with 67 of 67 the right way; mark met). The marks are our own, and were set beforehand.", "r²SCAN+rVV10's steps are 10% off measured ones in bilayers and 20% in thicker stacks, for BN and dichalcogenides. It puts MoS₂'s above those of WS₂, MoSe₂ and WSe₂, where the one study of all four puts it lowest.", "The LDA has no long-range dispersion. Its binding energies in an early sample of bilayers differ from r²SCAN+rVV10's by 34% (144 cases, mostly below, and 50% at worst).", "Band edges and gaps weren't checked against measurements. These methods' gaps, HSE06's included, are usually under a free layer's quasiparticle gap."], "layers": [{"layer": "BN", "structure": "a flat honeycomb", "r²SCAN+rVV10": {"own_lattice_constant_A": 2.498, "strain_percent": 0.0, "size_of_its_own_step_V": 0.0}}], "each_layer_against_the_one_below": ["antiparallel", "antiparallel", "antiparallel", "antiparallel"], "lattice_constant_A": {"r²SCAN+rVV10": 2.498, "rev-vdW-DF2": 2.509, "optB86b-vdW": 2.51, "LDA": 2.489}, "binding_energy_meV_per_A2": {"r²SCAN+rVV10": 21.37, "LDA": 10.05}, "spacings_from_the_bottom_A": {"r²SCAN+rVV10": [3.285, 3.269, 3.269, 3.285], "rev-vdW-DF2": [3.284, 3.271, 3.271, 3.284], "optB86b-vdW": [3.27, 3.259, 3.259, 3.27], "LDA": [3.247, 3.246, 3.246, 3.247]}, "potential's_step_mV": {"r²SCAN+rVV10": 0.0, "rev-vdW-DF2": 0.0, "optB86b-vdW": 0.0, "LDA": 0.0, "HSE06-D3(BJ)": 0.0}, "methods_agree_on_its_sign": "too small to tell", "polarisation_pC_per_m": {"r²SCAN+rVV10": 0.0, "rev-vdW-DF2": 0.0, "optB86b-vdW": 0.0, "LDA": 0.0, "HSE06-D3(BJ)": 0.0}, "rise_of_the_mean_potential_at_the_atoms_from_each_layer_to_the_next_mV": {"r²SCAN+rVV10": [26.2, 1.9, -1.9, -26.2], "rev-vdW-DF2": [28.6, 1.6, -1.6, -28.6], "rev-vdW-DF2 with spin–orbit coupling": [28.6, 1.6, -1.6, -28.6], "optB86b-vdW": [23.9, 1.2, -1.2, -23.9], "LDA": [17.2, 0.2, -0.2, -17.2], "HSE06": [22.1, 0.6, -0.6, -22.1]}, "electrons_moved_up_across_each_gap_1e12_per_cm2": {"r²SCAN+rVV10": [-0.17, -0.01, 0.01, 0.17]}, "gap_eV": {"r²SCAN+rVV10": 4.856, "rev-vdW-DF2": 4.22, "rev-vdW-DF2 with spin–orbit coupling": 4.22, "optB86b-vdW": 4.236, "LDA": 4.081, "HSE06": 5.583}, "valence_and_conduction_edges_against_the_vacuum_above_eV": {"r²SCAN+rVV10": [-6.082, -1.226], "rev-vdW-DF2": [-6.027, -1.807], "rev-vdW-DF2 with spin–orbit coupling": [-6.027, -1.807], "optB86b-vdW": [-5.996, -1.759], "LDA": [-6.116, -2.035], "HSE06": [-6.613, -1.03]}, "their_places": {"r²SCAN+rVV10": ["0.93 of the way from Γ to K, with 13%, 24%, 26%, 24% and 13% on the layers from the bottom", "M, with 6%, 25%, 37%, 25% and 6% on the layers from the bottom"], "rev-vdW-DF2 with spin–orbit coupling": ["0.93 of the way from Γ to K, with 14%, 24%, 26%, 24% and 14% on the layers from the bottom", "M, with 6%, 25%, 37%, 25% and 6% on the layers from the bottom"], "HSE06": ["0.93 of the way from Γ to K, with 13%, 24%, 26%, 24% and 13% on the layers from the bottom", "M, with 6%, 25%, 36%, 25% and 6% on the layers from the bottom"]}, "r²SCAN+rVV10_structure": {"cell_A": [[2.1632, -1.2489, 0.0], [2.1632, 1.2489, 0.0], [0.0, 0.0, 27.0]], "fractional_positions": {"N": "0.0000 0.0000 0.2572; 0.3333 0.3333 0.3789; 0.0000 0.0000 0.5000; 0.3333 0.3333 0.6211; 0.0000 0.0000 0.7428", "B": "0.3333 0.3333 0.2573; 0.0000 0.0000 0.3789; 0.3333 0.3333 0.5000; 0.0000 0.0000 0.6211; 0.3333 0.3333 0.7427"}}, "run_times": ["r²SCAN+rVV10 relaxation in VASP, 3 runs (2 atoms): 38 to 86 s each on 8 vCPUs (AMD EPYC).", "r²SCAN+rVV10 relaxation in VASP (10 atoms): 395 s on 16 vCPUs (Intel Xeon).", "r²SCAN+rVV10 single point and bands in VASP (10 atoms): 177 s on 32 vCPUs (AMD EPYC).", "rev-vdW-DF2 relaxation in VASP, 3 runs (2 to 10 atoms): 40 to 243 s each on 8 vCPUs (AMD EPYC).", "rev-vdW-DF2 single point and bands in VASP (10 atoms): 136 s on 16 vCPUs (AMD EPYC).", "rev-vdW-DF2 single point and bands with spin–orbit coupling in VASP (10 atoms): 432 s on 32 vCPUs (AMD EPYC).", "optB86b-vdW relaxation in VASP, 3 runs (2 to 10 atoms): 53 to 279 s each on 8 vCPUs (AMD EPYC).", "optB86b-vdW single point and bands in VASP (10 atoms): 139 s on 16 vCPUs (AMD EPYC).", "LDA relaxation in VASP, 3 runs (2 to 10 atoms): 17 to 207 s each on 8 vCPUs (AMD EPYC).", "LDA single point and bands in VASP (10 atoms): 89 s on 16 vCPUs (AMD EPYC).", "r²SCAN+rVV10 single points with spin in VASP (10 atoms): 449 s on 16 vCPUs (AMD EPYC).", "r²SCAN+rVV10 single points of the layers, together and alone, in VASP (10 atoms): 235 s on 16 vCPUs (AMD EPYC).", "HSE06-D3(BJ) single point in VASP (10 atoms): 424 s on 32 vCPUs (Intel Xeon)."]}